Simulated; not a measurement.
{"material": "amorphous La₀.₆Ta₀.₄O₁.₉ on GaN", "family": "amorphous insulators on GaN and silicon carbide", "design": {"channel": "GaN", "host": "La", "guest": "Ta", "share": 0.4, "nitrogen": 0}, "what": "one cell of amorphous La₀.₆Ta₀.₄O₁.₉", "formula": "La19Ta13O61", "method": "Quenched from the melt with the learned potential PET-MAD, which also gave the vibrations, and relaxed with its cell in r²SCAN (our DFT code). The gap with vibrations is from one snapshot, so its difference from the gap at rest is noisy. A gap is at Γ. It passes over one filled level for every 20 anions, and up to as many empty ones that are spread over fewer than ten atoms. The optical permittivity is from r²SCAN in VASP.", "check_against_measurements": {"summary": "Barriers for holes were compared with 18 photoemission values from three groups, mostly of simple oxides on GaN. A change of insulator within one group's values was 0.63 eV off, against 1.03 eV for predicting no change, but among the metal oxides alone it was hardly better than predicting no change. Barriers for electrons failed the same check (1.6 eV off, no better than no change), and oxynitrides, the interface's own dipole and the other properties are unchecked.", "properties": {"barrier for holes": {"bar": "missed, with an error in a change of 0.63 eV, where 0.5 was allowed and predicting no change gives 1.03", "least_change_taken_as_resolved": "0.65 eV"}}, "failed": {"barrier for electrons": "an error in a change of 1.63 eV, against a bar of 0.50 and 1.60 for predicting no change"}}, "known_limit": "Against 12 measured cases on GaN and SiC, ten of this method's conduction edges were within about 0.8 eV, as often high as low. MgO's was about 3 eV too low, and that of an oxide of Al and Ti 1.5 eV too high. So a change in the barrier for electrons between insulators was no better than predicting none.", "caveats": ["By our own rule, a cell is partly crystallised if its cations' strongest Bragg peak is over half a perfect crystal's. Glassy ones have 0.15 to 0.4 of it, and some lie between.", "The hybrid's gaps of these glasses can miss those of real films by about 2 eV either way. Silica's is 9.9 eV against a measured 8.9 (Afanas'ev and Stesmans, 2000), and MgO's barriers on GaN are 2.3 eV for holes and 0.1 for electrons, against a measured 1.2 and 2.8 (Supardan and colleagues, 2019)."], "quench_ps": 13.8, "partly_crystallised": true, "density_g_cm3": 7.212, "optical_permittivity_zz": 4.21, "gap_ev": {"r2scan": 4.192, "hse06": 5.291, "dielectric_dependent_pbe0": 5.942, "dielectric_dependent_pbe0_with_vibrations": 5.931}, "cations": {"La": {"anions_around": 7.579, "median_bond_angstrom": 2.51}, "Ta": {"anions_around": 5.692, "median_bond_angstrom": 1.957}}, "largest_force_left_ev_angstrom": 0.07, "structure_from_learned_potential": {"lattice_angstrom": [[11.128, 0.0, 0.0], [0.0, 11.128, 0.0], [0.0, 0.0, 11.128]], "sites_fractional": [["O", 0.3263, 0.7465, 0.6338], ["O", 0.7096, 0.5557, 0.4177], ["O", 0.0411, 0.4134, 0.6033], ["La", 0.9366, 0.3391, 0.7759], ["O", 0.6023, 0.1812, 0.6565], ["La", 0.4567, 0.0904, 0.1862], ["Ta", 0.1797, 0.0225, 0.244], ["La", 0.4279, 0.1782, 0.5121], ["O", 0.4372, 0.9728, 0.5922], ["O", 0.5338, 0.4025, 0.528], ["O", 0.8725, 0.7325, 0.6257], ["O", 0.625, 0.053, 0.4565], ["O", 0.2271, 0.0482, 0.8138], ["La", 0.472, 0.0216, 0.8006], ["Ta", 0.7392, 0.643, 0.5652], ["O", 0.7437, 0.5154, 0.6677], ["O", 0.4486, 0.5541, 0.7347], ["O", 0.7475, 0.2853, 0.8579], ["O", 0.1012, 0.8309, 0.2737], ["La", 0.2662, 0.894, 0.4934], ["La", 0.4903, 0.5302, 0.0726], ["O", 0.6667, 0.0132, 0.9075], ["O", 0.3643, 0.3715, 0.0708], ["O", 0.0888, 0.9293, 0.6292], ["O", 0.2468, 0.583, 0.1935], ["O", 0.5961, 0.7204, 0.6105], ["O", 0.9911, 0.9301, 0.8723], ["Ta", 0.7536, 0.115, 0.6], ["O", 0.4784, 0.7478, 0.1082], ["O", 0.2181, 0.6842, 0.432], ["La", 0.7651, 0.0995, 0.2581], ["O", 0.0045, 0.6303, 0.149], ["O", 0.6589, 0.5161, 0.9231], ["O", 0.1199, 0.3475, 0.0826], ["O", 0.4745, 0.8063, 0.4166], ["Ta", 0.5839, 0.895, 0.5149], ["Ta", 0.3491, 0.8313, 0.0336], ["O", 0.8112, 0.7313, 0.9764], ["O", 0.0329, 0.1952, 0.9197], ["O", 0.0949, 0.0371, 0.3922], ["Ta", 0.342, 0.6717, 0.7884], ["O", 0.3544, 0.2627, 0.7028], ["O", 0.4805, 0.2774, 0.3265], ["O", 0.3448, 0.6173, 0.9565], ["Ta", 0.6788, 0.1728, 0.9638], ["La", 0.8827, 0.4781, 0.281], ["Ta", 0.2123, 0.3447, 0.6504], ["O", 0.4066, 0.8185, 0.8586], ["O", 0.3016, 0.9133, 0.1857], ["Ta", 0.1214, 0.648, 0.2884], ["La", 0.9371, 0.872, 0.4259], ["Ta", 0.9743, 0.247, 0.079], ["O", 0.0918, 0.4759, 0.3353], ["La", 0.2573, 0.2336, 0.9461], ["La", 0.4203, 0.6101, 0.5057], ["La", 0.804, 0.8694, 0.8031], ["O", 0.9367, 0.5325, 0.8854], ["O", 0.0829, 0.193, 0.673], ["La", 0.5822, 0.3796, 0.7475], ["O", 0.0557, 0.0469, 0.1318], ["La", 0.9861, 0.8486, 0.0786], ["Ta", 0.5902, 0.4011, 0.3706], ["O", 0.8275, 0.2655, 0.5954], ["Ta", 0.0712, 0.0347, 0.7586], ["La", 0.2584, 0.3686, 0.2547], ["La", 0.0114, 0.2278, 0.4659], ["La", 0.0825, 0.6155, 0.5967], ["O", 0.4997, 0.522, 0.2934], ["O", 0.3952, 0.9967, 0.9994], ["O", 0.7373, 0.5728, 0.1526], ["O", 0.8355, 0.1386, 0.0542], ["La", 0.1407, 0.5536, 0.9854], ["O", 0.8714, 0.0596, 0.7148], ["O", 0.1874, 0.7848, 0.0166], ["Ta", 0.8031, 0.5608, 0.9906], ["O", 0.3314, 0.0514, 0.3691], ["O", 0.6243, 0.2057, 0.1207], ["O", 0.97, 0.6587, 0.4022], ["O", 0.6108, 0.9654, 0.2176], ["La", 0.6575, 0.7747, 0.2348], ["O", 0.7236, 0.8136, 0.4418], ["O", 0.1693, 0.3828, 0.8172], ["O", 0.7345, 0.3251, 0.3318], ["O", 0.961, 0.2457, 0.2527], ["O", 0.2503, 0.1649, 0.1775], ["O", 0.2636, 0.4939, 0.5938], ["O", 0.6697, 0.9465, 0.6617], ["O", 0.1746, 0.6406, 0.7901], ["O", 0.8465, 0.891, 0.2363], ["O", 0.5198, 0.211, 0.9005], ["O", 0.2264, 0.2739, 0.4858], ["O", 0.8537, 0.0719, 0.461], ["O", 0.8789, 0.3905, 0.0641]]}, "structure_after_r2scan": {"lattice_angstrom": [[11.246, 0.008, -0.03], [0.008, 10.665, -0.02], [-0.03, -0.02, 11.455]], "sites_fractional": [["O", 0.3208, 0.7484, 0.6381], ["O", 0.7149, 0.5567, 0.4117], ["O", 0.048, 0.4173, 0.6111], ["La", 0.9435, 0.3348, 0.7788], ["O", 0.6069, 0.1872, 0.6541], ["La", 0.4559, 0.091, 0.1804], ["Ta", 0.1837, 0.0171, 0.2492], ["La", 0.4331, 0.1881, 0.5071], ["O", 0.4378, 0.9802, 0.5904], ["O", 0.5335, 0.41, 0.5184], ["O", 0.8734, 0.7359, 0.6184], ["O", 0.6267, 0.0591, 0.4608], ["O", 0.2198, 0.0347, 0.8081], ["La", 0.4721, 0.0335, 0.7952], ["Ta", 0.7417, 0.6442, 0.5578], ["O", 0.7475, 0.5164, 0.6632], ["O", 0.4536, 0.5547, 0.7452], ["O", 0.7578, 0.2821, 0.8606], ["O", 0.1047, 0.8368, 0.2696], ["La", 0.2636, 0.9027, 0.5009], ["La", 0.4919, 0.5272, 0.0641], ["O", 0.6635, 0.0089, 0.9044], ["O", 0.3566, 0.3725, 0.0658], ["O", 0.0854, 0.9074, 0.6262], ["O", 0.2458, 0.5872, 0.1971], ["O", 0.5954, 0.7164, 0.6037], ["O", 0.9865, 0.9174, 0.8667], ["Ta", 0.7566, 0.1161, 0.5985], ["O", 0.48, 0.752, 0.1004], ["O", 0.2146, 0.6882, 0.4341], ["La", 0.7608, 0.1032, 0.2606], ["O", 0.0069, 0.6315, 0.1529], ["O", 0.6617, 0.5158, 0.9243], ["O", 0.1143, 0.3441, 0.0851], ["O", 0.4724, 0.8067, 0.4207], ["Ta", 0.5821, 0.8962, 0.5176], ["Ta", 0.3456, 0.8311, 0.027], ["O", 0.8149, 0.733, 0.9775], ["O", 0.0289, 0.1865, 0.925], ["O", 0.0969, 0.0412, 0.3932], ["Ta", 0.3398, 0.6717, 0.7887], ["O", 0.3581, 0.2485, 0.7002], ["O", 0.4776, 0.283, 0.3203], ["O", 0.3423, 0.6282, 0.9585], ["Ta", 0.6823, 0.1722, 0.9645], ["La", 0.8828, 0.4751, 0.2737], ["Ta", 0.2159, 0.3375, 0.6583], ["O", 0.4024, 0.8253, 0.8545], ["O", 0.3053, 0.9114, 0.1792], ["Ta", 0.1199, 0.6474, 0.2908], ["La", 0.936, 0.8737, 0.4215], ["Ta", 0.9749, 0.2344, 0.0841], ["O", 0.0938, 0.4668, 0.3326], ["La", 0.2472, 0.2163, 0.9548], ["La", 0.4147, 0.61, 0.51], ["La", 0.7992, 0.8608, 0.8023], ["O", 0.9388, 0.5287, 0.8916], ["O", 0.0824, 0.1844, 0.6719], ["La", 0.5938, 0.3838, 0.7465], ["O", 0.0582, 0.0583, 0.1378], ["La", 0.9786, 0.8549, 0.0791], ["Ta", 0.5912, 0.4096, 0.3646], ["O", 0.8317, 0.2714, 0.6004], ["Ta", 0.067, 0.0192, 0.7525], ["La", 0.2618, 0.3692, 0.2496], ["La", 0.0138, 0.2385, 0.4676], ["La", 0.0868, 0.6286, 0.6047], ["O", 0.5077, 0.5366, 0.2846], ["O", 0.3862, 0.0084, 0.9937], ["O", 0.7367, 0.5743, 0.15], ["O", 0.8338, 0.1253, 0.0576], ["La", 0.1416, 0.5541, 0.9887], ["O", 0.8733, 0.0517, 0.7086], ["O", 0.182, 0.7914, 0.0164], ["Ta", 0.8052, 0.5551, 0.9942], ["O", 0.3265, 0.0511, 0.3628], ["O", 0.6242, 0.2098, 0.1157], ["O", 0.9723, 0.6558, 0.3994], ["O", 0.6064, 0.9663, 0.2304], ["La", 0.647, 0.7655, 0.2445], ["O", 0.7222, 0.8158, 0.4437], ["O", 0.1731, 0.3712, 0.8213], ["O", 0.7305, 0.3227, 0.3303], ["O", 0.954, 0.2476, 0.2546], ["O", 0.2528, 0.164, 0.1761], ["O", 0.2682, 0.4954, 0.61], ["O", 0.667, 0.9467, 0.6618], ["O", 0.1736, 0.6398, 0.7944], ["O", 0.8453, 0.8881, 0.2385], ["O", 0.5301, 0.2227, 0.8965], ["O", 0.2281, 0.2713, 0.4953], ["O", 0.8538, 0.0774, 0.4609], ["O", 0.8758, 0.387, 0.0688]]}, "run_times": ["r²SCAN and HSE06 on the channel's crystal in our DFT code (4 atoms): 11 s on 16 vCPUs (Intel Xeon).", "melt, quench and vibrations of the glass with PET-MAD, 6 runs (93 atoms): 707 to 1,874 s each on 4 vCPUs (AMD EPYC, Intel Xeon).", "r²SCAN relaxation of the glass in our DFT code, 6 runs (93 atoms): 169 to 746 s each on 16 vCPUs (AMD EPYC, Intel Xeon).", "levels of the glass in our DFT code, once with HSE06 and twice with dielectric-dependent PBE0, 6 runs (93 atoms): 213 to 417 s each on 16 vCPUs (AMD EPYC, Intel Xeon).", "melt and quench of the insulator on the channel with PET-MAD, 10 runs (276 atoms): 1,162 to 3,783 s each on 16 vCPUs (AMD EPYC, Intel Xeon).", "r²SCAN relaxation of the stack in our DFT code, 10 runs (366 atoms): 455 to 1,833 s each on 16 vCPUs (AMD EPYC, Intel Xeon)."]}